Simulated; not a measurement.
{"formula": "Mg2In2Se4S", "space_group": "P-3m1", "property": "lattice thermal conductivity", "of": {"temperature_K": 300}, "method": {"name": "the phonons' Boltzmann equation with three-phonon, four-phonon and isotope scattering, and wave-like tunnelling between branches, on forces from r²SCAN+rVV10", "program": "The DFT code, phono3py 4.13 and FourPhonon 1.3, with our own scripts for the force constants", "known_error": "In our test of r²SCAN+rVV10 near 300 K on 14 crystals of layers or chains, and none of molecules, it was typically a factor of 1.4 from the measured value, and mostly too high."}, "notes": ["The crystal is taken as perfectly ordered, and any mixing of its elements on one kind of site, as in a solid solution, would usually lower the conductivity, and greatly if their masses differ widely.", "The conductivity is a mean over directions, for the perfect lattice as it is at 0 K, whether or not that survives to this temperature.", "The force constants were fitted to the forces in 100 randomly displaced supercells, with Born charges found by perturbation theory with r²SCAN.", "Across weak bonds the value is the least sure: in three layered crystals, other random supercells moved it by 11 to 24%, and the ratio of the best direction to the worst by up to 37%.", "The strongest bonds set the cubic forces' share, which says little of a loosely held atom.", "The carriers' medians are weighted by the heat that each mode carries, and that of the free path needn't be the product of the other two. These medians follow whichever modes still carry the heat, so more scattering can raise them.", "The carriers' speed along a direction is only its part that way, and the figures that name no direction are of the mean.", "Branches are counted from the lowest at each wavevector.", "The phonons' mesh has 867 wavevectors, and a listed mode's share of the heat is that of all its equivalent wavevectors together. The modes nearest Γ also stand for the longer waves that the mesh misses, so their shares, and those of the lowest frequencies, depend on the mesh. The four-phonon rates are sampled at random, so the lifetime and share of a mode that is scattered mostly that way can be far off.", "Tunnelling between branches is in the conductivity, and is left out of the shares of the heat and of the medians.", "An element's sites are numbered in the order in which the structure lists them.", "Wavevectors q are in the reciprocal axes of the conventional cell.", "The remaining notes are on the crystal's structure and ground state.", "The gap in r²SCAN+rVV10 is typically 20 to 30% too narrow, by our tests."], "caution": "Some of these results are doubtful; see the notes after them.", "structure": {"cell": {"a": 3.977, "c": 16.321}, "sites": [["Mg", "2d", "1/3", "2/3", 0.0901], ["In", "2d", "1/3", "2/3", 0.6745], ["Se", "2d", "1/3", "2/3", 0.403], ["Se", "2d", "1/3", "2/3", 0.8271], ["S", "1a", 0, 0, 0]], "relaxed_in": "r²SCAN+rVV10", "starting_structure": "a calculated one, made by putting other elements into a structure from the Materials Project or the Crystallography Open Database and relaxing it with the learned potential PET-OMat"}, "values": {"conductivity_W_per_m_K": 2.7, "conductivity_by_axis_W_per_m_K": {"a": 3.6, "b": 3.6, "c": 0.9}, "isotopically_pure_conductivity_W_per_m_K": 2.8, "conductivity_in_100_nm_grains_W_per_m_K": 2.0, "conductivity_by_axis_within_one_100_nm_grain_W_per_m_K": {"a": 2.8, "b": 2.8, "c": 0.56}, "frequency_below_which_heat_is_carried_in_100_nm_grains_cm-1": {"50%": 54, "90%": 87}, "percent_of_heat_by_the_lowest_three_branches_in_100_nm_grains": 45, "lattice_thermal_diffusivity_mm2_per_s": 1.7, "isochoric_heat_capacity_MJ_per_m3_K": 1.58, "heat_carriers": {"median_free_path_nm": 25, "median_speed_km_per_s": 1.8, "median_lifetime_ps": 14, "percent_of_heat_capacity_that_carries_half_the_heat": 2.1}, "heat_carriers_along_the_best_direction": {"median_speed_km_per_s": 1.5, "median_lifetime_ps": 13, "percent_of_heat_capacity_that_carries_half_the_heat": 1.6}, "heat_carriers_along_the_worst_direction": {"median_speed_km_per_s": 1.4, "median_lifetime_ps": 45, "percent_of_heat_capacity_that_carries_half_the_heat": 0.08}, "frequency_below_which_heat_is_carried_cm-1": {"50%": 46, "90%": 79}, "percent_of_heat_by_frequency_cm-1": {"0 to 20": 13, "20 to 40": 28, "40 to 60": 27, "60 to 80": 22, "80 to 100": 4, "100 to 120": 1, "over 120": 4}, "percent_of_heat_by_branch": {"1": 10, "2": 17, "3": 23, "4": 14, "5": 8, "6": 8, "7 to 27": 20}, "modes_that_carry_the_most_heat": [{"branch": 3, "at": "q = (1/17, 0, 0)", "equivalent_wavevectors": 6, "frequency_cm-1": 24, "speed_km_per_s": 4.0, "lifetime_ps": 32, "percent_of_heat": 4.0}, {"branch": 1, "at": "q = (1/17, 0, 0)", "equivalent_wavevectors": 6, "frequency_cm-1": 9, "speed_km_per_s": 1.8, "lifetime_ps": 120, "percent_of_heat": 3.3}, {"branch": 2, "at": "q = (1/17, 0, 0)", "equivalent_wavevectors": 6, "frequency_cm-1": 12, "speed_km_per_s": 2.1, "lifetime_ps": 61, "percent_of_heat": 2.3}, {"branch": 5, "at": "q = (1/17, 1/17, 0)", "equivalent_wavevectors": 6, "frequency_cm-1": 40, "speed_km_per_s": 3.2, "lifetime_ps": 30, "percent_of_heat": 2.1}, {"branch": 2, "at": "q = (1/17, 1/17, 1/3)", "equivalent_wavevectors": 12, "frequency_cm-1": 26, "speed_km_per_s": 2.3, "lifetime_ps": 25, "percent_of_heat": 1.8}, {"branch": 2, "at": "q = (1/17, 0, 1/3)", "equivalent_wavevectors": 6, "frequency_cm-1": 19, "speed_km_per_s": 1.9, "lifetime_ps": 55, "percent_of_heat": 1.7}, {"branch": 2, "at": "q = (0, 1/17, 1/3)", "equivalent_wavevectors": 6, "frequency_cm-1": 19, "speed_km_per_s": 1.8, "lifetime_ps": 58, "percent_of_heat": 1.7}, {"branch": 4, "at": "q = (0, 1/17, 1/3)", "equivalent_wavevectors": 6, "frequency_cm-1": 27, "speed_km_per_s": 2.8, "lifetime_ps": 23, "percent_of_heat": 1.6}], "heat_capacity_weighted_anharmonic_linewidth_percent_of_frequency": 5.5, "cubic_forces_at_classical_thermal_displacements_percent_of_harmonic": 21, "four_phonon_percent_of_heat_carrying_phonons_scattering": 17, "tunnelling_percent_of_conductivity": 6}, "ground_state": {"method": "r²SCAN+rVV10", "program": "dft", "energy_above_hull_meV_per_atom": 38, "magnetic_order": "none"}, "notes_on_the_results": {"notes": ["The conductivity would be 23% higher without four-phonon scattering, and 3% lower in the relaxation-time approximation.", "Our own correction for the longest sound waves, which phono3py's mesh samples poorly, gives 8% of the conductivity.", "The grains' walls are taken to scatter every phonon. The conductivity in grains includes 0.17 W/(m K) of tunnelling, which was calculated again with the walls' scattering added to the modes' widths. The values by axis within one grain include tunnelling.", "Tunnelling isn't calculated again for the mean values without four-phonon scattering and with one isotope of each element, but is held at 0.17 W/(m K).", "By the fitted force constants, the lowest optical mode at Γ is 25 cm⁻¹, moving the atoms mostly perpendicular to c, with 61% of its kinetic energy on In and 39% on Se (38% on Se1); and the lowest mode of the waves that double the cell, at A, is 15 cm⁻¹, moving the atoms mostly perpendicular to c, with 54% of its kinetic energy on Se (35% on Se2 and 19% on Se1), 29% on In and 11% on Mg. Under 40 cm⁻¹ the fit can be off by tens of cm⁻¹, and can hide a weak instability. A mode can be low because its atoms are heavy, so these shares needn't show which atom is held most loosely.", "At 300 K its phonons are strongly damped. Heat then also shifts their frequencies, which is left out, and can change the value by a third or more.", "In its harmonic spectrum, by frozen waves, a mode at Γ or on the zone's boundary is too soft, beside the calculation's noise, to be sure of its frequency or that it's real."]}, "run_times": {"this_property": ["Drawing of randomly displaced supercells: 2 s on 4 vCPUs (AMD EPYC).", "r²SCAN+rVV10 single point, 84 runs: from 8 s (45 atoms, 4 k-points) to 35 s (45 atoms, 24 k-points) on 16 vCPUs (AMD EPYC), summing to 16 min.", "r²SCAN+rVV10 single point, 20 runs: from 17 s (27 atoms, 8 k-points) to 30 s (27 atoms, 9 k-points) on 4 vCPUs (AMD EPYC), summing to 7.7 min.", "r²SCAN DFPT permittivity and Born charges with their ground state (9 atoms, 144 k-points, further k-points of its own for the field's response): 34 s on 16 vCPUs (AMD EPYC).", "phono3py and FourPhonon, phonon Boltzmann transport with three-phonon scattering and randomly sampled four-phonon processes, after a fit of force constants to given forces (9 atoms, 867 three-phonon q-points): 2.9 min on 16 vCPUs (AMD EPYC).", "Together these used 5.7 vCPU-hours."]}}